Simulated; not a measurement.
{"formula": "CaO2", "space_group": "Cmcm", "property": "electric field gradients and quadrupole couplings", "method": {"name": "r²SCAN", "program": "dft", "known_error": "In our tests on 74 crystals, 83 quadrupole couplings of various elements lay typically 10% from the measured ones, and within 25% four times in five, though small ones can be far off."}, "notes": ["The gradients are for atoms at rest. Vzz is the tensor's principal value of largest size. A coupling is the size of eQVzz/h, for the isotope's tabulated quadrupole moment Q (Stone, IAEA, INDC(NDS)-0833, 2021).", "The remaining notes are on the crystal's structure and ground state.", "The gap in r²SCAN is typically 20 to 30% too narrow, by our tests."], "values": {"sites": {"Ca": {"Vzz_1e21_V_per_m2": 1.24, "asymmetry": 0.77, "isotope": "43Ca", "quadrupole_coupling_size_MHz": 1.22, "highest_NQR_line_MHz": 0.245}, "O": {"Vzz_1e21_V_per_m2": 30.1, "asymmetry": 0.04, "Vzz_axis": "along a (towards a neighbouring O)", "isotope": "17O", "quadrupole_coupling_size_MHz": 18.6, "highest_NQR_line_MHz": 5.59}}}, "structure": {"cell": {"a": 4.482, "b": 8.211, "c": 4.558}, "sites": [["Ca", "4c", 0, 0.1474, 0.25], ["O", "8g", 0.1673, 0.8715, 0.25]], "relaxed_in": "r²SCAN", "starting_structure": "a guess, made by putting other elements into another crystal's structure, and relaxing or resizing it with learned potentials"}, "ground_state": {"method": "r²SCAN", "program": "dft", "energy_above_hull_meV_per_atom": 68, "magnetic_order": "none"}, "notes_on_the_results": {"notes": ["Among the atoms of O, Vzz lies along 2 different directions.", "By Löwdin's projections, O's p orbital along the axis of Vzz holds 1.04 electrons, and the two across it 1.82 each on average. These counts move charge from anions to cations, so they compare only between sites with like neighbours, and to about 0.03 electron. In our tests such counts followed large changes of a gradient, but not always those of about 10%.", "The remaining notes are on the crystal's structure and ground state.", "The crystal lies 68 meV per atom above another structure of this formula, one from OQMD in space group C2/c."]}, "run_times": {"this_property": ["r²SCAN single point with electric field gradients (6 atoms, 480 k-points): 6 s on 4 vCPUs (AMD EPYC).", "r²SCAN single point (6 atoms, 480 k-points): 7 s on 4 vCPUs (AMD EPYC).", "Together these used 52 vCPU-seconds."]}}